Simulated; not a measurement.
{"formula": "SiO2", "space_group": "P3_221", "property": "point defect", "of": {"defect": "interstitial K"}, "method": {"name": "r²SCAN supercell at one k-point, searched from several starting structures in PBEsol, corrected for its size, and set against HSE06's band edges", "program": "VASP 6.6.1, with our DFT code for the band edges and the permittivity, and pydefect 0.10.1 for the correction", "known_error": "This sort of defect wasn't checked systematically, but donors' levels deeper than 0.1 eV were 0.4 eV from measured ones on average, and anion vacancies' 0.6 eV; formation energies were 0.5 eV off for Schottky and Frenkel pairs, nearly all in halides, and a like calculation of neutral oxygen vacancies was 0.8 eV off."}, "notes": ["Charges from +1 to −1 were calculated, in a supercell of 72 atoms whose images lie 9.8 Å apart. There, at one mean-value k-point, away from Γ, VASP relaxed eight defect structures with PBEsol, and then, with r²SCAN, the best at each charge that the defect held. A relaxation stops, often at its first step in the second functional, once it is predicted to gain under 4 meV more in the first or 8 meV in the second, and that gain is counted. One that runs out of steps may have up to 50 meV left. The size correction (after Kumagai and Oba) uses a static permittivity of 4.4 to 4.6 by axis.", "The remaining notes are on the crystal's structure and ground state.", "The gap in r²SCAN is typically 20 to 30% too narrow, by our tests."], "caution": "Some of these results are doubtful; see the notes after them.", "structure": {"cell": {"a": 4.923, "c": 5.418}, "sites": [["Si", "3a", 0.4693, 0, "2/3"], ["O", "6c", 0.1448, 0.7315, 0.5483]], "relaxed_in": "r²SCAN", "starting_structure": "a measured one from the Crystallography Open Database"}, "values": {"stable_charges": null, "transition_levels": null, "formation_energy_with_fermi_level_at_valence_band_top_eV": null, "formation_energy_with_fermi_level_in_mid_gap_eV": null}, "ground_state": {"method": "r²SCAN", "program": "our DFT code", "energy_above_hull_meV_per_atom": 0, "magnetic_order": "none"}, "notes_on_the_results": {"notes": ["The band edges are HSE06's, by our DFT code, 7.8 eV apart. Aligned by the mean electrostatic potential, HSE06's valence-band top lies 0.88 eV below r²SCAN's, and its conduction-band bottom 0.30 eV above r²SCAN's, whose gap is 6.60 eV with the supercell's settings. Unless it is said below, a deep level stays put while those edges move, so its depth changes by that edge's shift.", "The defect's levels aren't settled, since at a charge of +1 and −1 the whole cell rearranged. Started from the same rearrangement, the perfect supercell gains nothing that matters in PBEsol, so the rearrangement is the defect's own, and reaches too far for this cell.", "These further numbers aren't settled. A state at a charge of +1 isn't counted, since the whole cell rearranged. r²SCAN has only that state, and so no level. The formation energy in mid-gap is then 0.94 eV, under the conditions of growth that favour the defect most."]}, "run_times": {"this_property": ["Our DFT code, r²SCAN single point (9 atoms, 5×5×5 k-mesh): 3 s on 4 vCPUs (AMD EPYC).", "Our DFT code, HSE06 single point with band energies (9 atoms, 4×4×4 k-mesh, bands at 3 k-points): 11 s on 16 vCPUs (AMD EPYC).", "Our DFT code, r²SCAN single point with band energies (9 atoms, 180 k-points, bands at 4 k-points): 4 s on 4 vCPUs (AMD EPYC).", "Our DFT code, r²SCAN DFPT Γ-point phonons, permittivity and Born charges with their ground state (9 atoms, 5×5×5 k-mesh, 5×5×5 k-mesh for the density and further k-points of its own for the field's response): 11 s on 16 vCPUs (AMD EPYC).", "pydefect, finite-size charge corrections, 9 runs: 2 to 4 s each on 4 vCPUs (AMD EPYC), summing to 21 s.", "Its runs, timed or not, include those on the perfect crystal, and any on an element, but not those behind its hull of competing phases."]}}